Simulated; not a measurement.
{"material": "A free film of monoclinic (P2₁/c) ZrO2 with (001) faces, 6 layers of cations thick, at its crystal's own lattice, with 1 × (O replaced by 2 Cl) on each face of the cell", "series": ["A free film of monoclinic (P2₁/c) ZrO2 with (001) faces, 6 layers of cations thick, at its crystal's own lattice, with both faces ended alike. What changes is the ending.", "A free film of a compound in the phase monoclinic (P2₁/c) with (001) faces, 6 layers of cations thick, at its crystal's own lattice, with 1 × (O replaced by 2 Cl) on each face of the cell. What changes is the compound.", "A free film of ZrO2 with faces that come from the fluorite cube's {100}, 6 layers of cations thick, at its crystal's own lattice, with 1 × (O replaced by 2 Cl) on each face of the cell. What changes is the phase and its face."], "method": "Plane-wave PAW DFT in VASP 6.6.1, with static nuclei and a 600 eV cutoff, on a neutral periodic film of Zr12O22Cl4 with 14 Å of vacuum and a dipole correction. It was cut from the crystal's r²SCAN+rVV10 structure (indexed on a cell of 5.130, 5.234 and 5.291 Å at 90.0°, 99.1° and 90.0°), with a face of 5.130 × 5.234 Å at 90.0°. Energies are on a 2×2 k-mesh that is shifted off Γ. Levels are on a 2×2 one with Γ, which can miss a band's edge, and so are HSE06's energies, as differences from r²SCAN+rVV10's. One-shot HSE06 is HSE06's energy and levels on r²SCAN+rVV10's orbitals, without self-consistency. There is no vibrational energy, substrate or electrode. The learned potential PET-MAD, with an electrostatic term of ours, relaxed 429 arrangements of a face on 1 cut of the crystal, with the inside held, and then 12 whole films. With its steps, r²SCAN+rVV10 relaxed 1 structure. No larger cell was searched, and no other phase unless the film fell into it. Every atom was free, with no symmetry. The other functionals' values are single points on that structure and on its crystal's. By our own marks, a film keeps its phase if at most a twentieth of its middle layers' bonds break, as few are new, and as vectors they lie within 0.42 Å of the crystal's on average. A bond that moves by over 1.2 Å counts as broken.", "known_errors": ["We have no measured energy for this sort of ending.", "The crystals' ionisation energies in HSE06, one-shot or self-consistent, against 9 from photoemission on oxides and GaN: 7% off on average (our mark is 10%), and 3 are too large in size; the changes between them are 71% off (mark 50%), and 24 of 27 go the right way. This missed our marks.", "A search with twice the effort, from another seed, found a lower form, by over 0.02 J/m², in 3 of 34 films with an ending or moved ions that keep their phase. The largest gain was 0.09 J/m², or 8% of their mean surface energy.", "The records give the forms so found, but a film with no such start may have missed as much.", "In PBEsol, Quantum ESPRESSO's energies for each area differ from VASP's by 1.1% on average, in 82 of our bare films.", "On average over the 319 of our bare ZrO2 films that had both, one-shot HSE06 differs from self-consistent HSE06 by 0.2% in the energy for each area, +0.05 eV (+0.6%) in the ionisation energy and +0.12 eV (+2.4%) in the gap."], "thickness_at_the_crystal's_density_nm": 1.57, "r²SCAN+rVV10_phase": "Of the 42 bonds that its middle has as cut, it has broken 0, and it has made 0 new. As vectors they lie 0.16 Å from the crystal's. The coordination there is 6.7. So it keeps its phase.", "energies": {"about": "The film's energy over that of its crystal and the gases, for the area of its two faces, so it's their mean. The cell takes up 4 HCl and gives off 2 H2O, as free molecules at 0 K.", "surface_energy_J_per_m2": {"r²SCAN+rVV10": 0.665, "r²SCAN": 0.639, "PBEsol": 0.599, "LDA": 0.591, "one-shot HSE06": 0.637, "HSE06": 0.638, "spread_as_percent_of_the_main_value": 11}, "the_compound's_usual_phase": "monoclinic (P2₁/c)", "the_film's_energy_over_that_phase's_crystal_and_the_gases_meV_per_cation": {"r²SCAN+rVV10": 185.6, "r²SCAN": 178.4, "PBEsol": 167.3, "LDA": 165.1, "one-shot HSE06": 177.8, "HSE06": 178.1}, "coverage": "3.72 × (O replaced by 2 Cl) per nm²", "energy_of_the_change_from_the_bare_film_eV": {"for": "each (O replaced by 2 Cl)", "r²SCAN+rVV10": -1.945, "r²SCAN": -1.577, "PBEsol": -1.588, "LDA": -2.092, "one-shot HSE06": -1.406, "HSE06": -1.405, "methods_agree_on_the_sign": "yes"}}, "r²SCAN+rVV10_stress": {"about": "The film's stress beyond its crystal's, as the mean of its two faces. It's positive where a face would shrink, and x is along the cell's first axis."}, "levels_eV": {"the_top's_vacuum_over_the_bottom's": {"r²SCAN+rVV10": 0.0, "r²SCAN": 0.0, "PBEsol": 0.0, "LDA": 0.0, "HSE06": 0.0}, "about_the_edges": "Against the vacuum beside each face. The film's own edges are its last filled and first empty levels, wherever in the film they lie. The crystal's edges are those of the bulk, placed by the mean potential at the middle layers' cations, so they leave out surface states and confinement.", "the_film's_own_edges": {"r²SCAN+rVV10": {"top": {"ionisation_energy": 8.4, "electron_affinity": 4.37}, "bottom": {"ionisation_energy": 8.4, "electron_affinity": 4.36}, "gap": 4.04}, "one-shot HSE06": {"top": {"ionisation_energy": 9.03, "electron_affinity": 3.91}, "bottom": {"ionisation_energy": 9.03, "electron_affinity": 3.91}, "gap": 5.13}, "HSE06": {"top": {"ionisation_energy": 9.0, "electron_affinity": 4.0}, "bottom": {"ionisation_energy": 9.0, "electron_affinity": 4.0}, "gap": 5.0}}, "the_crystal's_edges": {"r²SCAN+rVV10": {"top": {"ionisation_energy": 8.4, "electron_affinity": 4.25}, "bottom": {"ionisation_energy": 8.4, "electron_affinity": 4.25}, "gap": 4.14}, "one-shot HSE06": {"top": {"ionisation_energy": 9.13, "electron_affinity": 3.82}, "bottom": {"ionisation_energy": 9.13, "electron_affinity": 3.82}, "gap": 5.31}, "HSE06": {"top": {"ionisation_energy": 9.1, "electron_affinity": 3.88}, "bottom": {"ionisation_energy": 9.1, "electron_affinity": 3.88}, "gap": 5.22}}, "change_in_the_crystal's_ionisation_energy_from_the_bare_film_as_the_faces'_mean": {"r²SCAN+rVV10": 0.78, "one-shot HSE06": 0.78, "HSE06": 0.77, "methods_agree_on_the_sign": "yes"}}, "r²SCAN+rVV10_structure": {"about": "Coordinations are Hoppe's effective ones, with their weighted bond lengths. An anion's charge is Bader's, with its hydrogens'. A face's anions are those down to 1.2 Å under its outer layer of cations.", "space_group_within_0.05_A": "P-1", "its_cut_leaves_two_like_faces": true, "the_crystal": {"coordination": 6.7, "bond_A": 2.143, "bader_charge_e": 2.67, "anions": ["4 O on 3 cations at 2.10 Å, -1.31 e", "4 O on 4 cations at 2.21 Å, -1.36 e"]}, "layers_of_cations_from_the_top": {"coordination": [5.4, 7.0, 6.7, 6.7, 7.0, 5.4], "bond_A": [2.164, 2.164, 2.144, 2.144, 2.164, 2.164], "bader_charge_e": [2.59, 2.67, 2.68, 2.68, 2.67, 2.59]}, "spacings_between_them_A": [2.396, 2.532, 2.556, 2.532, 2.395], "their_changes_from_the_crystal's_percent": [-8.3, -3.1, -2.1, -3.1, -8.3], "each_face's_anions_and_any_foreign_ones_inside": {"top": ["1 Cl on 1 cation at 2.40 Å, -0.64 e", "1 Cl on 2 cations at 2.64 Å, -0.67 e", "2 O on 3 cations at 2.11 Å, -1.28 e", "2 O on 4 cations at 2.20 Å, -1.34 e"], "bottom": ["1 Cl on 1 cation at 2.40 Å, -0.64 e", "1 Cl on 2 cations at 2.64 Å, -0.67 e", "2 O on 3 cations at 2.11 Å, -1.28 e", "2 O on 4 cations at 2.20 Å, -1.34 e"]}, "cell_A": [[5.13, 0.0, 0.0], [0.0, 5.234, 0.0], [0.0, 0.0, 30.9]], "fractional_positions": {"Cl": "0.7938 0.1888 0.7739; 0.3966 0.7007 0.7597; 0.8001 0.3012 0.2403; 0.4018 0.8129 0.2261", "Zr": "0.7375 0.9668 0.7064; 0.2346 0.4601 0.6952; 0.7394 0.5348 0.6266; 0.2799 0.0358 0.6200; 0.7883 0.9662 0.5466; 0.3429 0.4620 0.5361; 0.8541 0.5402 0.4639; 0.4085 0.0359 0.4533; 0.9171 0.9662 0.3800; 0.4576 0.4670 0.3734; 0.9626 0.5419 0.3048; 0.4595 0.0351 0.2935", "O": "0.8894 0.6207 0.6930; 0.0922 0.0991 0.6907; 0.5594 0.2453 0.6691; 0.4540 0.7553 0.6637; 0.1207 0.4029 0.6266; 0.9223 0.8784 0.6132; 0.5878 0.2566 0.5851; 0.4900 0.7425 0.5806; 0.1499 0.1272 0.5515; 0.9862 0.6315 0.5308; 0.6471 0.2430 0.5023; 0.5497 0.7591 0.4977; 0.2107 0.3706 0.4691; 0.0469 0.8749 0.4485; 0.7069 0.2595 0.4193; 0.6091 0.7454 0.4149; 0.2746 0.1235 0.3868; 0.0762 0.5990 0.3734; 0.7430 0.2466 0.3363; 0.6375 0.7566 0.3309; 0.1048 0.9029 0.3093; 0.3077 0.3811 0.3070"}}, "run_times": ["a crystal's r²SCAN+rVV10 relaxation in VASP, with steps from PET-MAD, 10 runs (12 to 24 atoms): 274 to 1,537 s each on 16 vCPUs (AMD EPYC, Intel Xeon).", "a search of the faces with the learned potential PET-MAD, 5 runs (36 to 38 atoms): 99 to 200 s each on 16 vCPUs (AMD EPYC, Intel Xeon).", "a film's r²SCAN+rVV10 relaxation in VASP, with steps from PET-MAD, 2 runs (36 to 38 atoms): 556 to 1,659 s each on 16 vCPUs (AMD EPYC, Intel Xeon).", "relaxations with the learned potential PET-MAD, 2 runs (36 to 38 atoms): 32 to 39 s each on 8 vCPUs (Intel Xeon).", "a film's single points in VASP, in r²SCAN+rVV10, r²SCAN, PBEsol and the LDA, with Bader's charges by critic2, 2 runs (36 to 38 atoms): 471 to 971 s each on 16 vCPUs (AMD EPYC).", "a film's one-shot HSE06 single point in VASP, after one in r²SCAN+rVV10, 2 runs (36 to 38 atoms): 351 to 434 s each on 16 vCPUs (AMD EPYC).", "a film's HSE06 single point in VASP, after one in r²SCAN+rVV10, 2 runs (36 to 38 atoms): 2,852 to 2,932 s each on 32 vCPUs (AMD EPYC, Intel Xeon).", "a crystal's single points in VASP, in r²SCAN+rVV10, r²SCAN, PBEsol and the LDA, with Bader's charges by critic2 (12 atoms): 157 s on 8 vCPUs (Intel Xeon).", "a crystal's one-shot HSE06 single point in VASP, after one in r²SCAN+rVV10, 2 runs (12 atoms): 108 to 197 s each on 8 vCPUs (AMD EPYC, Intel Xeon).", "a crystal's HSE06 single point in VASP, after one in r²SCAN+rVV10 (12 atoms): 645 s on 16 vCPUs (Intel Xeon).", "a crystal's single points in VASP, in r²SCAN+rVV10, r²SCAN, PBEsol and the LDA, with Bader's charges by critic2 (12 atoms): 179 s on 16 vCPUs (AMD EPYC).", "a crystal's HSE06 single point in VASP, after one in r²SCAN+rVV10 (12 atoms): 1,148 s on 32 vCPUs (AMD EPYC).", "a crystal's r²SCAN+rVV10 relaxation in VASP, with steps from PET-MAD, 2 runs (12 atoms): 330 to 446 s each on 8 vCPUs (Intel Xeon).", "a molecule's r²SCAN+rVV10 relaxation in VASP, and its single points in the other functionals, 2 runs (2 to 3 atoms): 239 to 457 s each on 16 vCPUs (AMD EPYC)."]}